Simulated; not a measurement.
{"formula": "Ag3Sb4F24", "space_group": "I-43d", "property": "a calculation that gave no result", "of": {"calculation": "the phonons' Boltzmann equation", "settings": {"functional": "r2SCAN", "temperature": 300, "grain": 100}}, "method": {"name": "the phonons' Boltzmann equation, for the crystal as relaxed in r²SCAN", "program": "dft"}, "notes": ["The remaining notes are on the crystal's structure and ground state.", "Without a U, r²SCAN can turn an insulating oxide or halide with moments into a metal.", "r²SCAN can give a metal moments that are too large, or that the real one lacks, and can choose the wrong order."], "caution": "The crystal's structure or ground state is in some doubt; see the notes after the results.", "structure": {"cell": {"a": 12.349}, "sites": [["Ag", "12a", 0.375, 0, 0.25], ["Sb", "16c", 0.0621, 0.0621, 0.0621], ["F", "48e", 0.0144, 0.4341, 0.3965], ["F", "48e", 0.0125, 0.1348, 0.1865]], "relaxed_in": "r²SCAN", "starting_structure": "a calculated one from the Materials Project"}, "ground_state": {"method": "r²SCAN", "program": "dft", "energy_above_hull_meV_per_atom": 0, "magnetic_order": "ferromagnetic"}, "notes_on_the_results": {"notes": ["The conductivity isn't settled, since in 2 of the 12 pairs of displaced supercells the electrons settled with other magnetic moments than the crystal's at rest. The supercells have other k-points and another smearing than the ground state, which can change a metal's moments too.", "The remaining notes are on the crystal's structure and ground state.", "The Ag ions lie on a symmetry axis and, by a rough count from the net moment, may have their d level partly filled. Uniform strains that split it led to no clearly lower state, but no run started from a Jahn–Teller distortion that alternates from ion to ion. So r²SCAN could have missed a gap that needs such a distortion, or an order of the orbitals or charges.", "The ground state's Fermi level lies about 0.3 eV above a gap of about 0.4 eV, with 4 electrons between them for every 62 atoms, and less than 0.1 eV below a gap of about 2.7 eV, with 2 holes between them for every 62 atoms. A functional without exact exchange, or a high symmetry, can spread out a carrier that the real crystal traps."]}, "run_times": {"this_calculation": ["Drawing of randomly displaced supercells: 7 s on 4 vCPUs (AMD EPYC).", "r²SCAN single point, 16 runs (spin-polarised): from 5.1 min (248 atoms, 2×2×2 k-mesh) to 23 min (310 atoms, 2×2×2 k-mesh) on 32 vCPUs, summing to 3.1 h.", "r²SCAN single point, 12 runs (spin-polarised): from 4.6 min (186 atoms, 9 k-points) to 34 min (310 atoms, 6 k-points) on 16 vCPUs (AMD EPYC), summing to 2.3 h.", "Together these used 137 vCPU-hours."]}}